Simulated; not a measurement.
{"formula": "HoErO2Se", "space_group": "P2_1/m", "property": "relaxed structure and formation energy", "method": {"name": "r²SCAN", "program": "our DFT code", "known_error": "On compounds of trivalent lanthanides with 4f in the core in our tests, it missed measured volumes by 1.5% and five formation enthalpies by 0.1 eV per atom on average. Its competing phases and elements may have used any of our builds. Put on one zero, their energies agreed within 0.13 meV per atom in nine of ten, but about one magnetic run in fifty ended in another state."}, "notes": ["A learned potential took the relaxation's first steps, and DFT finished it. No distortion of lower symmetry was looked for, except any that an order of spins or orbitals brings, so the crystal may be unstable against one.", "The hull is built from a list of measured and predicted phases of these elements, in the same method. Most of those were relaxed by a learned potential and then loosely by DFT, which in a few left the potential's cell as it was.", "A label such as O1 counts that element's sites, in the structure's order.", "Our list of phases has no other structure of this formula, so none was compared.", "Ho and Er are calculated as trivalent, with their 4f electrons held in the core, so those moments and levels are left out. Their PAW files are pslibrary's, regenerated with an added f projector that was set by agreement with VASP.", "Holding 4f in the core leaves false steps in formation energy from one lanthanide to the next. In our tests against measurement, and relative to La₂O₃, the sesquioxides in plain r²SCAN are bound too weakly by 0.4 eV for each Pr, 0.25 for Nd and 0.1 for Sm, and too strongly by up to 0.1 for Tb to Er and 0.2 for Tm. Gd's and Lu's, with 4f in the valence, are 0.15 and 0.2 too weak on that scale. The steps are smaller in alloys. The energy above the hull mostly cancels these steps. A frozen 4f shell overstates the lanthanides' contraction. In our r²SCAN tests against measured cells, insulators' volumes were typically 2% too large with Pr or Nd and 1 to 2% too small with Dy to Tm, against 0.5% too large with Y, La or Lu.", "The gap in r²SCAN is usually too narrow, but the 4f levels that are left out, above all Pr's and Tb's, can really lie inside a wide gap, and make the real one narrower still."], "values": {"formation_energy_eV_per_atom": -3.478, "energy_above_hull_meV_per_atom": 1, "band_gap_eV": 3.31, "gap_is_direct": false, "least_direct_gap_eV": 3.44, "density_g_per_cm3": 8.17, "volume_Å3_per_atom": 18.02, "magnetic_order_without_4f_moments": "none", "dimensions_of_bonding": 3, "is_polar": false, "nearest_neighbours_Å": {"Er–O": 2.18, "Ho–O": 2.2, "Ho–Se": 2.93}, "neighbours": {"Ho": "4 O (2 at 2.20, 1 at 2.23 and 1 at 2.25 Å) and 3 Se (1 at 2.93 and 2 at 3.19 Å) [1 more Se at 3.87 Å]", "Er": "4 O (1 at 2.18, 1 at 2.19 and 2 at 2.22 Å) and 3 Se (1 at 2.94 and 2 at 3.18 Å)", "O1": "1 Er at 2.18 Å and 3 Ho (2 at 2.20 and 1 at 2.23 Å)", "O2": "3 Er (1 at 2.19 and 2 at 2.22 Å) and 1 Ho at 2.25 Å", "Se": "3 Ho (1 at 2.93 and 2 at 3.19 Å) and 3 Er (1 at 2.94 and 2 at 3.18 Å)"}, "shortest_distances_of_other_pairs_Å": {"Ho–Ho": 3.46, "Ho–Er": 3.48, "Er–Er": 3.49}, "lowest_mixture_of_other_formulas": [{"formula": "Er2O2Se", "space_group": "P-3m1", "share_of_atoms": 0.5, "formation_energy_eV_per_atom": -3.482, "structure_is_from": "the Materials Project"}, {"formula": "Ho2O2Se", "space_group": "P-3m1", "share_of_atoms": 0.5, "formation_energy_eV_per_atom": -3.475, "structure_is_from": "the Materials Project"}], "energy_above_that_mixture_meV_per_atom": 1}, "structure": {"cell": {"a": 6.376, "b": 3.953, "c": 7.473, "beta": 106.95}, "sites": [["Ho", "2e", 0.1799, 0.25, 0.4237], ["Er", "2e", 0.1764, 0.25, 0.9157], ["O", "2e", 0.9796, 0.25, 0.6232], ["O", "2e", 0.9884, 0.25, 0.1192], ["Se", "2e", 0.5456, 0.25, 0.2599]], "relaxed_in": "r²SCAN", "before_relaxation": {"source": "a calculated one from the Alexandria database", "space_group": "P2_1/m", "cell": {"a": 6.422, "b": 3.984, "c": 7.529, "beta": 106.92}, "sites": [["Ho", "2e", 0.18, 0.25, 0.4238], ["Er", "2e", 0.1764, 0.25, 0.9155], ["O", "2e", 0.9791, 0.25, 0.6229], ["O", "2e", 0.9886, 0.25, 0.1194], ["Se", "2e", 0.5453, 0.25, 0.2597]]}}, "notes_on_the_results": {"notes": ["Through its 4 O and 3 Se, Ho shares a face with 1 Er, edges with 6 Ho and 3 Er, and corners with 6 Er. Through its 4 O and 3 Se, Er shares a face with 1 Ho, edges with 3 Ho and 6 Er, and corners with 6 Ho.", "The formation energy is relative to hcp Ho (taken without spin, though weak 5d moments would lower that metal by about 20 meV per atom in r²SCAN with 4f frozen), hcp Er (taken without spin, though weak 5d moments would lower that metal by about 20 meV per atom in r²SCAN with 4f frozen), O₂ molecules and trigonal Se.", "No moments survive from a start with parallel spins.", "The band gap is indirect, from a point near k = (0.27, 0, −0.22) to a point near k = (0.5, 0.45, −0.5). The least direct gap lies at the zone-boundary point k = (0.5, 0, 0). Here k is in the reciprocal axes of the conventional cell."]}, "run_times": {"relaxation_and_ground_state": ["The learned potential PET-OMat, first guess at the structure, which DFT may not use (10 atoms): 11 s on 4 vCPUs (AMD EPYC).", "Our DFT code, r²SCAN single point, 2 runs (10 atoms): 14 s (50 k-points, spin-polarised) and 23 s (210 k-points) on 4 vCPUs (Intel Xeon).", "Our DFT code, r²SCAN relaxation (10 atoms, 50 k-points, 6 steps): 34 s on 4 vCPUs (Intel Xeon).", "Our DFT code, r²SCAN single point with band energies (10 atoms, 50 k-points, bands at 122 k-points): 6 s on 16 vCPUs (Intel Xeon).", "Our DFT code, r²SCAN single point with band energies, 2 runs (10 atoms, 50 k-points): 11 s (bands at 9 k-points) and 15 s (bands at 44 k-points) on 4 vCPUs (Intel Xeon).", "Together these used 8.8 vCPU-minutes."]}}